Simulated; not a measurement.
{"formula": "ScCo3Ga2", "space_group": "P6/mmm", "property": "electric field gradients and quadrupole couplings", "method": {"name": "r²SCAN", "program": "dft", "known_error": "In our tests on 74 crystals, none a known magnet or with a U, 83 quadrupole couplings lay typically 10% from the measured ones, but small ones can be far off, and in four salts with nearly degenerate d orbitals Fe's Mössbauer splittings were mostly 1.6 to 3 times too large."}, "notes": ["The gradients are for atoms at rest. Vzz is the tensor's principal value of largest size. A coupling is the size of eQVzz/h, for the isotope's tabulated quadrupole moment Q (Stone, IAEA, INDC(NDS)-0833, 2021). A site's number counts its element's sites in the structure's order.", "The gradients are those of the magnetic state, whose order, uneven filling of the orbitals or slight distortion can give a site a gradient or an asymmetry that the structure's symmetry forbids. Where it makes a site's atoms differ, the largest is given. An NQR line leaves out the hyperfine field of that order, which would split it.", "The remaining notes are on the crystal's structure and ground state.", "r²SCAN puts the magnetic metals Cr, Fe and Co too low in energy beside many of their compounds, so one that has been made can seem unstable, most of all where that element is among its competing phases.", "r²SCAN can give a metal moments that are too large, or that the real one lacks, and can choose the wrong order."], "caution": "Some of these results are doubtful; see the notes after them.", "values": {"sites": {"Sc1": {"Vzz_1e21_V_per_m2": 7.82, "asymmetry": 0.0, "isotope": "45Sc", "quadrupole_coupling_size_MHz": 41.6, "highest_NQR_line_MHz": 8.92}, "Sc2": {"Vzz_1e21_V_per_m2": -1.28, "asymmetry": 0.0, "isotope": "45Sc", "quadrupole_coupling_size_MHz": 6.79, "highest_NQR_line_MHz": 1.45}, "Co1": {"Vzz_1e21_V_per_m2": 3.19, "asymmetry": 0.22, "isotope": "59Co", "quadrupole_coupling_size_MHz": 32.4, "highest_NQR_line_MHz": 6.91}, "Co2": {"Vzz_1e21_V_per_m2": 1.8, "asymmetry": 0.31, "isotope": "59Co", "quadrupole_coupling_size_MHz": 18.2, "highest_NQR_line_MHz": 3.87}, "Ga": {"Vzz_1e21_V_per_m2": -10.6, "asymmetry": 0.81, "Vzz_axis": "along c", "isotope": "69Ga", "quadrupole_coupling_size_MHz": 43.9, "highest_NQR_line_MHz": 24.2}}}, "structure": {"cell": {"a": 8.562, "c": 3.976}, "sites": [["Sc", "1a", 0, 0, 0], ["Sc", "2d", "1/3", "2/3", 0.5], ["Co", "3f", 0.5, 0, 0], ["Co", "6l", 0.1837, 0.3674, 0], ["Ga", "6k", 0.3118, 0, 0.5]], "relaxed_in": "r²SCAN", "starting_structure": "a guess, made by putting other elements into another crystal's structure, and relaxing or resizing it with learned potentials"}, "ground_state": {"method": "r²SCAN", "program": "dft", "energy_above_hull_meV_per_atom": 62, "magnetic_order": "antiferromagnetic"}, "notes_on_the_results": {"notes": ["By Löwdin's projections, Ga's p orbital along the axis of Vzz holds 1.04 electrons, and the two across it 0.82 each on average. These counts move charge from anions to cations, so they compare only between sites with like neighbours, and to about 0.03 electron. In our tests such counts followed large changes of a gradient, but not always those of about 10%.", "At Sc1, Sc2, Co1 and Co2, a coarser mesh of k-points may change the gradient by up to a quarter, or by 0.04 × 10²¹ V/m² where it is small.", "Where the asymmetry is near 1, Vzz's sign and axis say little."]}, "run_times": {"this_property": ["r²SCAN single point with electric field gradients, 2 runs (36 atoms, spin-polarised): 63 s (150 k-points) and 65 s (252 k-points) on 16 vCPUs (Intel Xeon).", "r²SCAN single point (36 atoms, 252 k-points, spin-polarised): 2.7 min on 16 vCPUs (Intel Xeon).", "Together these used 77 vCPU-minutes."]}}